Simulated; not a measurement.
{"formula": "Ca3GeCl8", "space_group": "R-3m", "property": "band gap", "method": {"name": "HSE06, without phonons or spin–orbit coupling, but for the values that name the coupling", "program": "dft"}, "notes": ["Coordinates of k are in the reciprocal axes of the conventional cell."], "structure": {"cell": {"a": 8.103, "c": 16.988}, "sites": [["Ca", "9d", 0.5, 0, 0.5], ["Ge", "3b", 0, 0, 0.5], ["Cl", "6c", 0, 0, 0.2485], ["Cl", "18h", 0.1637, 0.8363, 0.5823]], "relaxed_in": "r²SCAN+rVV10", "starting_structure": "a calculated one from the Alexandria database"}, "values": {"band_gap_eV": 4.65, "gap_type": "indirect", "valence_top_at": "zone-boundary point k = (0, 0.5, 1)", "conduction_bottom_at": "zone-boundary point k = (0, 0, 1.5)", "least_direct_gap_eV": 4.92, "least_direct_gap_at": "zone-boundary point k = (0, 0, 1.5)", "band_gap_with_spin_orbit_eV": 4.64}, "ground_state": {"method": "r²SCAN+rVV10", "program": "dft", "energy_above_hull_meV_per_atom": 43, "band_gap_eV": 3.95, "magnetic_order": "none"}, "notes_on_the_results": {"notes": ["The gap with spin–orbit coupling is HSE06's, less the 0.01 eV that the coupling takes from the gap in r²SCAN on this structure."], "on_the_method": {"known_error": "In our tests on ten ionic halides to which it gave 4 to 6 eV, HSE06 was 1.1 to 2.6 eV narrower than the measured band gap."}}, "run_times": {"this_property": ["HSE06 single point with band energies (12 atoms, 3×3×3 k-mesh, bands at 5 k-points): 12 s on 16 vCPUs (AMD EPYC).", "r²SCAN single point, 2 runs (12 atoms): 6 s (3×3×3 k-mesh) and 10 s (5×5×5 k-mesh) on 4 vCPUs (Intel Xeon).", "r²SCAN single point with band energies, 2 runs (12 atoms, 3×3×3 k-mesh): 19 s (bands at 36 k-points) and 24 s (bands at 43 k-points) on 4 vCPUs (Intel Xeon).", "r²SCAN+SOC single point with band energies (12 atoms, 3×3×3 k-mesh, with a search for the band edges over many further k-points): 6 s on 16 vCPUs (AMD EPYC).", "Together these used 8.7 vCPU-minutes.", "Of these, the runs added for a study of the band edges with spin–orbit coupling (methods run: r²SCAN, r²SCAN+SOC) used 5.5 vCPU-minutes.", "A calculation may also rest on runs that weren't added for it."]}}